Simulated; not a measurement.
{"material": "amorphous Si₆₄La₃₆ oxide", "family": "silicate glasses and oxynitrides", "design": {"base": "Si", "second": "La", "second_percent": 36, "third": null, "third_percent": 0, "fourth": null, "fourth_percent": 0, "nitrogen": 0}, "nominal_atomic_percent": {"La": 12.77, "O": 64.54, "Si": 22.7}, "method": "One cell of this glass, which learned potentials quenched from the melt and DFT then relaxed. One cell's values scatter about the glass's. Springs kept the hot anions from pairing. So fast a quench leaves more disorder than a real glass has, and the composition may really crystallise or unmix. VASP then calculated the cells in r²SCAN+rVV10 at one k-point, without spin. A cell counts as relaxed if no force is over 0.15 eV/Å. A learned potential proposes how the ions follow a strain or a field, and directions in which it slides are pinned. That can leave one cell's modulus a fifth too high. The moduli are Voigt's averages, an upper bound. Neighbours are counted within 1.32 times the cation's usual distance to its three nearest anions, and their means are over the cations. The mean bond length averages each kind of bond's median. The formation energy is from the elements' crystals and molecules, whose runs had their own cutoff and k-meshes, with no correction. The electrons' responses are plain r²SCAN's. The spectrum is of independent electrons on a finer mesh, with the empty bands raised by HSE06's shift. Tauc's line is fitted where α is 30,000 to 200,000 per cm, and no gap is given where it ends well below the cells' lowest transitions. The index is at 633 nm, from ε∞ in a finite field, with that spectrum's dispersion.", "check_against_measurements": {"summary": "Against measurements on dense films and bulk glasses of oxides and oxynitrides, this method's mean error, and its root-mean-square error in a change, were: density 1% low and 5% (45 cases); Young's modulus 18% low and 21% (29 cases); index 1% high and 3% (34 cases); dielectric constant κ 3% low and 37% (76 cases); Tauc gap 13% low and 23% (31 cases, and 1 with no value). Over amorphous materials of all sorts, they were 1% high and 2% for 50 bond lengths, and 1% high and 13% for 53 coordination numbers. No formation energy or thermal conductivity was compared.", "properties": {"density": {"bar": "met", "least_change_taken_as_resolved": "12%"}, "Young's modulus": {"bar": "missed, with an error in a change of 21% (23% among films), against a bar of 11% and 64% for predicting no change", "least_change_taken_as_resolved": "26%"}, "refractive index": {"bar": "missed, with an error in a change of 4.1% among films, against a bar of 3.5% and 19% for predicting no change", "least_change_taken_as_resolved": "7%"}, "dielectric constant κ": {"bar": "missed, with an error in a change of 37% (45% among films), against a bar of 15% and 90% for predicting no change", "least_change_taken_as_resolved": "57%"}, "Tauc gap": {"bar": "missed, with an error in a change of 23%, against a bar of 9% and 39% for predicting no change", "least_change_taken_as_resolved": "26%"}, "mean bond length": {"bar": "missed, with an error in a change of 2.7% among films, against a bar of 2% and 22% for predicting no change", "least_change_taken_as_resolved": "4%"}, "mean coordination number": {"bar": "missed, with an error in a change of 13% (15% among films), against a bar of 10% and 69% for predicting no change", "least_change_taken_as_resolved": "17%"}}}, "known_limit": "In the comparison with measurements, five of nine films with much La or Zr had a calculated κ of 1.6 to 1.8 times the measured one, though two of LaLuO₃ had a third too little. So a rise in κ that comes from adding either may not be real.", "atoms_in_the_cell": {"La": 14, "O": 67, "Si": 23}, "density_g_per_cm3": 3.948, "youngs_modulus_gpa": 72.203, "mean_coordination": 5.135, "mean_bond_length_angstrom": 2.082, "formation_energy_ev_per_atom": -3.287, "static_dielectric_constant": 10.111, "refractive_index": 1.709, "tauc_gap_ev": 6.686, "bulk_modulus_gpa": 56.133, "shear_modulus_gpa": 28.081, "electronic_dielectric_constant": 2.876, "hse06_gap_between_levels_at_gamma_ev": 6.017, "failures": [], "structure_from_the_learned_potential": {"cubic_cell_side_angstrom": 11.546, "positions_angstrom": {"La": [[11.106, 10.354, 1.109], [4.52, 2.741, 1.416], [4.974, 8.227, 4.768], [10.82, 4.459, 4.937], [0.061, 3.566, 0.906], [3.686, 0.822, 8.26], [1.555, 7.287, 11.239], [1.401, 9.406, 6.305], [7.508, 4.339, 10.914], [9.305, 7.497, 6.562], [4.016, 3.757, 5.871], [10.202, 11.32, 7.678], [9.767, 6.725, 1.337], [8.913, 1.502, 2.744]], "O": [[7.738, 1.821, 10.108], [6.399, 9.871, 2.202], [3.849, 7.601, 6.644], [9.603, 3.144, 11.236], [3.428, 3.05, 3.6], [10.393, 1.991, 4.766], [5.943, 10.685, 6.2], [10.842, 8.311, 11.264], [10.248, 8.703, 2.578], [5.358, 9.401, 11.237], [9.501, 0.657, 0.438], [7.092, 7.081, 5.414], [11.02, 8.992, 7.921], [5.146, 4.051, 10.709], [4.091, 6.434, 11.306], [4.37, 5.812, 8.712], [2.974, 6.914, 2.041], [6.007, 10.096, 8.717], [0.743, 3.724, 3.076], [2.032, 6.929, 8.371], [7.225, 0.371, 3.605], [0.185, 5.723, 0.662], [9.056, 5.003, 6.524], [10.927, 8.797, 5.201], [1.728, 9.262, 10.13], [7.739, 5.595, 1.511], [8.059, 2.763, 7.584], [2.084, 2.226, 0.974], [5.468, 7.616, 1.691], [2.871, 3.083, 8.056], [1.426, 1.387, 4.126], [6.467, 4.573, 6.413], [0.687, 4.626, 8.51], [5.672, 1.876, 8.447], [1.372, 11.26, 8.374], [7.155, 3.068, 1.865], [3.551, 1.258, 10.529], [0.107, 11.364, 5.752], [6.58, 7.701, 9.676], [2.771, 8.665, 4.091], [3.398, 10.656, 6.246], [9.891, 6.63, 4.174], [8.194, 9.57, 6.979], [9.008, 8.576, 9.426], [10.145, 1.247, 9.356], [0.724, 7.229, 3.441], [4.849, 4.987, 1.863], [10.919, 0.104, 3.088], [7.731, 0.291, 7.915], [7.324, 4.709, 4.019], [7.707, 8.497, 0.339], [4.088, 8.376, 9.134], [10.937, 10.31, 9.929], [1.708, 3.732, 5.414], [4.797, 10.901, 3.975], [1.214, 2.543, 10.101], [7.572, 5.058, 8.759], [4.962, 5.805, 4.734], [1.503, 8.951, 1.615], [9.469, 3.989, 2.705], [2.589, 4.693, 10.24], [5.308, 0.684, 1.725], [11.247, 6.959, 9.29], [0.017, 6.364, 6.631], [8.707, 6.383, 10.789], [4.508, 1.427, 5.882], [1.197, 0.132, 11.094]], "Si": [[7.858, 4.374, 2.533], [1.857, 2.955, 3.967], [0.555, 6.207, 8.112], [7.233, 1.736, 8.535], [8.03, 7.753, 10.412], [1.856, 3.694, 9.129], [7.834, 4.37, 7.363], [3.634, 7.163, 8.144], [6.528, 5.598, 5.107], [10.831, 7.918, 3.875], [5.95, 11.332, 2.846], [4.405, 6.401, 1.409], [10.677, 8.592, 9.568], [2.018, 8.025, 2.828], [5.493, 8.905, 9.693], [1.014, 10.634, 9.806], [11.484, 0.802, 4.465], [6.974, 10.47, 7.425], [6.232, 8.868, 0.97], [2.096, 1.511, 11.093], [4.613, 11.423, 5.509], [9.332, 1.632, 10.672], [4.161, 5.172, 10.215]]}}, "structure_relaxed_by_dft": {"cubic_cell_side_angstrom": 11.549, "positions_angstrom": {"La": [[11.094, 10.352, 1.109], [4.541, 2.736, 1.434], [4.953, 8.243, 4.8], [10.839, 4.487, 4.943], [0.118, 3.604, 0.872], [3.686, 0.826, 8.243], [1.579, 7.313, 11.23], [1.413, 9.376, 6.321], [7.517, 4.335, 10.931], [9.308, 7.516, 6.563], [4.008, 3.774, 5.884], [10.216, 11.353, 7.674], [9.773, 6.745, 1.323], [8.932, 1.538, 2.732]], "O": [[7.758, 1.848, 10.112], [6.44, 9.865, 2.204], [3.788, 7.651, 6.67], [9.623, 3.126, 11.312], [3.434, 3.073, 3.602], [10.419, 2.007, 4.774], [5.96, 10.748, 6.224], [10.841, 8.324, 11.263], [10.24, 8.715, 2.584], [5.374, 9.4, 11.248], [9.485, 0.635, 0.442], [7.073, 7.099, 5.457], [11.029, 9.014, 7.913], [5.154, 4.044, 10.708], [4.107, 6.434, 11.295], [4.363, 5.799, 8.695], [2.969, 6.914, 2.018], [5.994, 10.054, 8.702], [0.735, 3.698, 3.058], [2.018, 6.907, 8.404], [7.265, 0.377, 3.599], [0.202, 5.762, 0.652], [9.06, 5.011, 6.54], [10.96, 8.787, 5.203], [1.691, 9.261, 10.08], [7.738, 5.629, 1.504], [8.066, 2.728, 7.546], [2.112, 2.224, 0.971], [5.469, 7.619, 1.695], [2.858, 3.101, 8.05], [1.452, 1.387, 4.147], [6.47, 4.561, 6.41], [0.655, 4.617, 8.538], [5.681, 1.855, 8.438], [1.374, 11.303, 8.381], [7.161, 3.098, 1.877], [3.546, 1.22, 10.505], [0.103, 11.361, 5.75], [6.576, 7.671, 9.679], [2.75, 8.648, 4.089], [3.415, 10.641, 6.233], [9.871, 6.642, 4.183], [8.196, 9.568, 6.968], [9.007, 8.577, 9.415], [10.17, 1.264, 9.375], [0.704, 7.204, 3.417], [4.853, 4.989, 1.862], [10.941, 0.133, 3.072], [7.754, 0.259, 7.985], [7.303, 4.755, 4.018], [7.722, 8.478, 0.329], [4.071, 8.35, 9.182], [10.923, 10.325, 9.922], [1.695, 3.754, 5.403], [4.84, 10.882, 3.981], [1.218, 2.531, 10.11], [7.548, 4.993, 8.775], [4.94, 5.824, 4.773], [1.482, 8.946, 1.605], [9.469, 4.036, 2.728], [2.587, 4.692, 10.247], [5.325, 0.675, 1.734], [11.225, 6.971, 9.281], [0.029, 6.358, 6.634], [8.725, 6.366, 10.767], [4.484, 1.441, 5.855], [1.188, 0.123, 11.111]], "Si": [[7.857, 4.415, 2.543], [1.862, 2.959, 3.965], [0.539, 6.199, 8.129], [7.246, 1.729, 8.539], [8.037, 7.737, 10.399], [1.843, 3.693, 9.138], [7.837, 4.343, 7.361], [3.614, 7.163, 8.165], [6.513, 5.614, 5.129], [10.83, 7.917, 3.873], [5.989, 11.324, 2.845], [4.407, 6.404, 1.399], [10.679, 8.608, 9.563], [2.005, 8.01, 2.814], [5.491, 8.884, 9.708], [0.995, 10.657, 9.801], [11.504, 0.806, 4.467], [6.98, 10.469, 7.442], [6.251, 8.863, 0.975], [2.104, 1.493, 11.097], [4.623, 11.435, 5.502], [9.344, 1.631, 10.691], [4.166, 5.166, 10.209]]}}, "run_times": ["melt and quench on the learned potential PET-MAD-S 1.6 (with VASP's single points, to correct its pressure), 6 runs (96 to 104 atoms): 4,577 to 7,259 s each on 4 vCPUs (AMD EPYC, Intel Xeon).", "r²SCAN+rVV10 relaxation in VASP, 6 runs (96 to 104 atoms): 460 to 3,489 s each on 16 vCPUs (AMD EPYC).", "r²SCAN response to a field in VASP, 4 runs (96 to 104 atoms): 1,430 to 2,830 s each on 16 vCPUs (AMD EPYC, Intel Xeon).", "r²SCAN+rVV10 force constants in VASP, 4 runs (96 to 104 atoms): 503 to 988 s each on 16 vCPUs (AMD EPYC, Intel Xeon).", "r²SCAN+rVV10 elastic constants in VASP, 6 runs (96 to 104 atoms): 940 to 1,733 s each on 16 vCPUs (AMD EPYC, Intel Xeon).", "HSE06 levels in VASP, 4 runs (96 to 104 atoms): 226 to 469 s each on 16 vCPUs (AMD EPYC).", "r²SCAN optical spectrum in VASP, 4 runs (96 to 104 atoms): 594 to 1,146 s each on 16 vCPUs (AMD EPYC, Intel Xeon).", "r²SCAN response to a field in VASP (again, by damped steps, as the Born charges had missed their sum rule) (96 atoms): 2,952 s on 16 vCPUs (AMD EPYC)."]}